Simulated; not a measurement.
{"material": "amorphous SiO₂/largely crystalline HfO₂ with an oxide layer of Tm", "family": "dipole layers between amorphous silica and largely crystalline hafnia", "design": {"dopant": "Tm", "codopant": null, "share": 50}, "added_cations_1e14_per_cm2": {"Tm": 7.26}, "method": "Learned potentials made this structure. NEP89 quenched the two films, and PET-MAD relaxed them, and then, with every mass set to 25 u, melted the middle of the stack at 5000 K, held it at 3200 K for 4.5 ps, cooled it to 1400 K in 9 ps and then to 100 K, and relaxed it. r²SCAN in our DFT code at 500 eV (PAW, Γ point, dipole correction) then relaxed it for up to 12 steps, towards 0.12 eV/Å. Atoms tagged 0 stayed where the potentials put them, and those tagged 2 moved as one body. The undoped stacks' and crystalline oxides' values were calculated beforehand in our DFT code, with the same PAW files. A threshold shift is the vacuum step of a blank, which is the same stack with a layer of HfO₂, less this stack's. The learned potential is poor for open 4f shells, so it melted Lu in place of Tm, and only the DFT relaxation tells the two apart. There Tm is trivalent, with its 4f electrons held in the core, so their levels are left out of the gap.", "check_against_measurements": "This method missed its check: for six elements, differences between mean shifts were 0.32 V off, where 0.25 was allowed and predicting no change gives 0.44. That supports a large change's direction, and not its size. The other quantities are unchecked. No measured shift was compared for Tm.", "limits": "There is no silicon channel, gate metal or fixed charge, and the layer was put at the interface by hand. The potentials have no explicit long-range electrostatics. PET-MAD's energies favour large dipoles more than r²SCAN's do, so it probably exaggerates differences between layers. The slab's free faces can set its gap. The melt's height is fixed by an assumed volume for each oxide, which the added thickness mostly repeats.", "note": "This is one small glass. Its step scatters from glass to glass by 0.6 to 1.2 V, depending on the layer, so only the mean of many is a prediction. A state's shares are as our DFT code divides it among the atoms, and another division would give other shares.", "caution": "Some of these results are doubtful; see the notes after them.", "zero_of_the_shifts": "The blank only adds HfO₂ to HfO₂, which should shift nothing, yet its vacuum step lies 0.26 ± 0.05 V from that of the stack with no layer, for an unknown cause. So the zero of these shifts is unsure by about that much, and those from the blank were mostly more negative than the measured ones.", "threshold_shift_of_all_cells_V": {"mean": -0.266, "standard_error": 0.083, "cells": 126, "mean_from_the_stack_with_no_layer": -0.01}, "r2SCAN": {"vacuum_step_hafnia_less_silica_eV": -3.136, "slab_gap_eV": 2.575, "highest_filled_state_shares": {"O": 0.96, "Si": 0.03, "Hf": 0.0, "Tm": 0.01}, "lowest_empty_state_shares": {"O": 0.39, "Si": 0.0, "Hf": 0.57, "Tm": 0.04}, "threshold_shift_V": 2.389, "largest_force_left_eV_per_angstrom": 0.104, "dopants": {"Tm": {"effective_coordination_number": 4.84, "oxygen_bond_angstrom": 2.184, "share_of_its_oxygens_on_Si": 0.39, "share_of_its_oxygens_on_Hf": 0.61}}, "Si_O_Si_bridges": 41, "oxygens_on_one_Si": 14, "O_O_bonds": 0}, "structure_from_the_learned_potentials": {"cell_angstrom": [10.5, 10.5, 29.0], "elements": "O Si Si O Si Si O O O O O O O O Si Si O Si O O Si O Si O O O O O O O O O Si Si Si Si O Si O O O O O O O O O Si Si Si O O Si O Si Si Si O O Si O Si O O O O O O O O Si O O O O Hf O Hf Hf O O Hf O O Hf O O O O O O O O O Hf O O O O Hf Hf O Hf Hf Hf O O Hf O Hf O O Hf Hf Hf O Hf O Hf Hf O Hf O O O O O O O O O O O O Hf O O Hf O O Hf Hf O O O O O Tm O O O Tm Tm O O O Tm Tm O Tm O O Tm Tm", "tags": "00111101010010011110101010000111100000111001111110000100010111100000100121211221211121122222111212121221122221222221121211111112212111122221121211111111111111111111", "positions_angstrom": [[3.792, 8.636, 7.593], [7.759, 6.128, 5.86], [8.785, 1.001, 8.809], [4.024, 9.349, 11.842], [10.476, 8.677, 8.852], [1.758, 7.034, 10.974], [2.529, 9.743, 5.664], [4.391, 5.148, 9.775], [0.84, 8.974, 7.467], [9.496, 7.455, 8.62], [9.82, 1.981, 7.996], [0.315, 0.647, 5.976], [0.832, 8.157, 10.14], [5.934, 2.507, 5.57], [5.158, 8.145, 8.334], [4.324, 0.33, 11.199], [8.679, 1.12, 12.97], [3.114, 1.562, 8.906], [5.666, 0.267, 10.305], [5.305, 6.587, 7.952], [6.189, 3.978, 15.352], [7.894, 6.068, 7.471], [5.062, 4.116, 10.828], [7.062, 10.428, 5.524], [5.638, 2.854, 10.037], [6.581, 5.103, 5.412], [7.075, 1.338, 7.722], [5.059, 8.904, 5.287], [7.426, 7.683, 5.451], [5.514, 8.236, 9.909], [3.229, 7.368, 10.344], [7.771, 1.499, 9.906], [7.972, 5.255, 11.413], [0.003, 4.905, 5.999], [1.467, 10.311, 6.749], [2.9, 5.617, 5.793], [6.392, 8.9, 7.592], [5.436, 4.038, 5.877], [3.663, 3.854, 11.656], [4.982, 7.252, 12.496], [8.781, 4.206, 12.31], [0.161, 3.307, 5.846], [8.515, 2.015, 5.673], [6.357, 4.832, 11.462], [1.802, 7.392, 12.546], [1.091, 3.016, 11.597], [2.586, 3.066, 9.36], [7.993, 0.261, 14.102], [6.072, 1.489, 9.275], [7.073, 1.446, 6.104], [10.377, 5.223, 7.598], [4.625, 1.343, 8.301], [3.629, 8.592, 5.957], [8.648, 5.257, 9.866], [6.535, 8.962, 5.953], [9.963, 1.967, 6.376], [4.356, 5.309, 8.217], [7.962, 6.689, 12.147], [9.2, 5.596, 5.278], [2.202, 3.851, 10.817], [3.046, 0.693, 10.287], [4.503, 7.942, 11.111], [9.52, 10.068, 9.025], [1.372, 5.433, 5.325], [4.016, 4.548, 5.206], [2.956, 5.472, 7.419], [5.168, 4.098, 7.493], [2.117, 0.875, 7.823], [9.021, 0.508, 15.445], [3.246, 7.139, 5.386], [9.157, 5.873, 8.451], [7.94, 9.099, 14.055], [4.274, 7.515, 23.794], [0.888, 9.151, 20.128], [0.776, 10.329, 23.749], [5.745, 0.033, 19.732], [2.954, 6.569, 18.246], [0.776, 3.709, 22.259], [4.276, 8.961, 22.272], [2.433, 2.134, 14.359], [6.028, 5.124, 21.777], [2.332, 5.104, 19.524], [7.926, 6.46, 19.628], [4.297, 9.281, 20.09], [4.275, 3.708, 22.261], [5.374, 3.212, 14.243], [4.067, 1.4, 19.721], [6.028, 10.374, 21.787], [0.775, 5.075, 23.734], [7.773, 10.328, 23.748], [7.778, 5.076, 23.734], [2.526, 5.123, 21.778], [7.928, 3.969, 20.241], [0.898, 1.918, 16.733], [2.491, 0.077, 19.747], [7.773, 2.271, 23.79], [8.674, 6.89, 16.404], [7.773, 7.516, 23.792], [5.772, 6.417, 18.132], [6.024, 6.371, 23.364], [4.412, 1.461, 14.354], [4.273, 2.269, 23.792], [0.776, 8.962, 22.274], [0.176, 2.592, 18.4], [7.508, 1.061, 16.761], [2.526, 2.594, 21.977], [9.526, 7.848, 21.982], [7.775, 8.962, 22.273], [9.524, 10.375, 21.792], [6.247, 5.04, 19.606], [6.024, 7.848, 21.981], [2.525, 10.375, 21.79], [9.524, 6.369, 23.364], [9.524, 1.127, 23.373], [2.525, 6.37, 23.364], [0.751, 1.119, 19.651], [9.49, 5.27, 19.708], [0.775, 2.271, 23.789], [9.593, 10.202, 19.563], [6.025, 1.123, 23.371], [9.013, 1.282, 18.331], [4.199, 6.127, 16.66], [9.639, 4.284, 17.888], [5.866, 0.971, 17.987], [0.672, 3.853, 20.105], [0.665, 6.366, 19.419], [7.614, 9.543, 19.969], [9.524, 2.596, 21.978], [4.279, 10.327, 23.746], [2.623, 5.312, 15.717], [4.276, 5.074, 23.734], [7.452, 9.575, 17.002], [3.755, 1.831, 16.485], [6.204, 3.449, 18.528], [1.894, 3.463, 15.676], [9.526, 5.123, 21.776], [6.023, 2.595, 21.978], [7.774, 3.71, 22.26], [2.526, 7.849, 21.982], [4.234, 4.316, 19.979], [4.441, 2.714, 18.141], [2.525, 1.126, 23.372], [2.505, 9.814, 17.958], [0.775, 7.515, 23.793], [7.454, 3.134, 16.031], [6.558, 0.759, 14.834], [9.692, 8.818, 18.164], [10.041, 2.789, 12.915], [0.97, 8.811, 15.995], [0.074, 3.858, 14.883], [2.361, 3.649, 18.079], [3.334, 8.152, 13.794], [8.923, 4.806, 15.874], [6.965, 5.335, 14.88], [1.598, 5.416, 10.63], [4.735, 7.35, 15.249], [2.088, 0.188, 16.047], [7.495, 7.737, 18.004], [5.04, 4.303, 16.504], [1.26, 8.027, 18.07], [3.525, 10.076, 14.654], [4.55, 1.269, 12.451], [9.344, 8.872, 15.849], [6.764, 7.203, 13.712]]}, "structure_after_r2SCAN": {"cell_angstrom": [10.5, 10.5, 29.0], "elements": "O Si Si O Si Si O O O O O O O O Si Si O Si O O Si O Si O O O O O O O O O Si Si Si Si O Si O O O O O O O O O Si Si Si O O Si O Si Si Si O O Si O Si O O O O O O O O Si O O O O Hf O Hf Hf O O Hf O O Hf O O O O O O O O O Hf O O O O Hf Hf O Hf Hf Hf O O Hf O Hf O O Hf Hf Hf O Hf O Hf Hf O Hf O O O O O O O O O O O O Hf O O Hf O O Hf Hf O O O O O Tm O O O Tm Tm O O O Tm Tm O Tm O O Tm Tm", "tags": "00111101010010011110101010000111100000111001111110000100010111100000100121211221211121122222111212121221122221222221121211111112212111122221121211111111111111111111", "positions_angstrom": [[3.792, 8.636, 7.593], [7.759, 6.128, 5.86], [8.773, 0.995, 8.788], [4.009, 9.33, 11.802], [10.465, 8.681, 8.836], [1.761, 7.027, 10.907], [2.529, 9.743, 5.664], [4.421, 5.142, 9.778], [0.84, 8.974, 7.467], [9.489, 7.45, 8.642], [9.82, 1.981, 7.996], [0.315, 0.647, 5.976], [0.835, 8.165, 10.123], [5.934, 2.507, 5.57], [5.158, 8.145, 8.334], [4.336, 0.298, 11.134], [8.713, 1.097, 12.803], [3.119, 1.566, 8.885], [5.666, 0.209, 10.235], [5.305, 6.587, 7.952], [6.277, 4.032, 15.238], [7.894, 6.068, 7.471], [5.089, 4.102, 10.823], [7.062, 10.428, 5.524], [5.653, 2.832, 10.042], [6.581, 5.103, 5.412], [7.075, 1.338, 7.722], [5.059, 8.904, 5.287], [7.426, 7.683, 5.451], [5.536, 8.214, 9.909], [3.229, 7.366, 10.276], [7.77, 1.475, 9.902], [7.995, 5.236, 11.389], [0.003, 4.905, 5.999], [1.467, 10.311, 6.749], [2.9, 5.617, 5.793], [6.392, 8.9, 7.592], [5.436, 4.038, 5.877], [3.686, 3.849, 11.649], [4.965, 7.229, 12.456], [8.814, 4.22, 12.33], [0.161, 3.307, 5.846], [8.515, 2.015, 5.673], [6.388, 4.812, 11.468], [1.839, 7.375, 12.481], [1.142, 3.012, 11.547], [2.619, 3.077, 9.326], [8.056, 0.286, 13.976], [6.078, 1.476, 9.256], [7.073, 1.446, 6.104], [10.377, 5.223, 7.598], [4.625, 1.343, 8.301], [3.629, 8.592, 5.957], [8.655, 5.22, 9.857], [6.535, 8.962, 5.953], [9.963, 1.967, 6.376], [4.356, 5.309, 8.217], [8.008, 6.687, 12.098], [9.2, 5.596, 5.278], [2.247, 3.861, 10.77], [3.037, 0.702, 10.279], [4.491, 7.917, 11.07], [9.512, 10.066, 9.002], [1.372, 5.433, 5.325], [4.016, 4.548, 5.206], [2.956, 5.472, 7.419], [5.168, 4.098, 7.493], [2.117, 0.875, 7.823], [9.129, 0.577, 15.292], [3.246, 7.139, 5.386], [9.157, 5.873, 8.451], [8.015, 9.132, 13.984], [4.386, 7.716, 23.696], [1.006, 9.302, 20.033], [0.888, 10.53, 23.651], [5.864, 0.186, 19.63], [3.05, 6.654, 18.113], [0.888, 3.91, 22.161], [4.388, 9.162, 22.174], [2.537, 2.15, 14.281], [6.14, 5.325, 21.679], [2.452, 5.225, 19.413], [8.039, 6.603, 19.504], [4.415, 9.436, 20.006], [4.387, 3.909, 22.163], [5.477, 3.257, 14.127], [4.182, 1.538, 19.613], [6.14, 10.575, 21.689], [0.887, 5.276, 23.636], [7.885, 10.53, 23.65], [7.89, 5.277, 23.636], [2.638, 5.324, 21.68], [8.048, 4.114, 20.146], [1.038, 2.043, 16.643], [2.605, 0.229, 19.64], [7.885, 2.472, 23.692], [8.798, 6.984, 16.283], [7.885, 7.717, 23.695], [5.858, 6.49, 18.008], [6.136, 6.572, 23.266], [4.555, 1.48, 14.243], [4.385, 2.47, 23.694], [0.888, 9.164, 22.176], [0.299, 2.725, 18.289], [7.64, 1.144, 16.645], [2.638, 2.795, 21.879], [9.638, 8.049, 21.884], [7.887, 9.163, 22.175], [9.636, 10.576, 21.694], [6.345, 5.171, 19.502], [6.136, 8.049, 21.883], [2.637, 10.576, 21.692], [9.636, 6.57, 23.266], [9.636, 1.328, 23.275], [2.637, 6.572, 23.266], [0.873, 1.27, 19.547], [9.598, 5.411, 19.587], [0.887, 2.472, 23.691], [9.708, 10.334, 19.432], [6.137, 1.324, 23.273], [9.149, 1.404, 18.2], [4.296, 6.184, 16.536], [9.746, 4.409, 17.769], [6.018, 1.112, 17.893], [0.777, 4.0, 20.006], [0.779, 6.497, 19.333], [7.742, 9.709, 19.889], [9.636, 2.797, 21.88], [4.391, 10.528, 23.648], [2.731, 5.4, 15.563], [4.388, 5.276, 23.636], [7.573, 9.673, 16.898], [3.892, 1.874, 16.389], [6.303, 3.587, 18.442], [1.995, 3.544, 15.513], [9.638, 5.324, 21.679], [6.135, 2.796, 21.88], [7.886, 3.911, 22.162], [2.638, 8.05, 21.884], [4.346, 4.493, 19.92], [4.556, 2.818, 17.993], [2.637, 1.327, 23.274], [2.612, 9.938, 17.87], [0.887, 7.716, 23.695], [7.55, 3.206, 15.924], [6.653, 0.811, 14.741], [9.832, 8.975, 18.022], [10.094, 2.771, 12.85], [1.141, 8.863, 15.867], [0.173, 3.919, 14.774], [2.497, 3.757, 17.996], [3.334, 8.169, 13.748], [9.015, 4.898, 15.73], [7.023, 5.414, 14.817], [1.623, 5.41, 10.588], [4.841, 7.434, 15.182], [2.213, 0.294, 15.927], [7.572, 7.808, 17.834], [5.123, 4.35, 16.393], [1.389, 8.15, 17.983], [3.662, 10.12, 14.589], [4.637, 1.251, 12.365], [9.499, 8.95, 15.716], [6.791, 7.262, 13.616]]}, "notes_on_the_results": {"known_limit": "Where our DFT code holds a lanthanide's 4f shell in the core, it uses pslibrary's PAW files with an added f projector. That projector was set by agreement with VASP, so a repeat in VASP isn't wholly independent. "}, "run_times": ["melt and quench of 2 cells with the learned potential PET-MAD, 64 runs (164 atoms): 2,026 to 4,630 s each on 4 vCPUs (AMD EPYC, Intel Xeon).", "r²SCAN relaxation in our DFT code, 127 runs (164 atoms): 117 to 1,345 s each on 16 vCPUs (AMD EPYC, Intel Xeon).", "HSE06 single point in our DFT code, 4 runs (164 atoms): 503 to 930 s each on 16 vCPUs (AMD EPYC, Intel Xeon)."]}